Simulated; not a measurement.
{"formula": "Pt5Cu7", "space_group": "C222", "property": "relaxed structure and formation energy", "method": {"name": "r²SCAN", "program": "dft", "known_error": "On alloys and other crystals with few anions or none in our tests, it missed measured formation enthalpies by 0.05 eV per atom and volumes by 1.5% on average. Its competing phases and elements may have used any of our builds. Put on one zero, their energies agreed within 0.13 meV per atom in nine of ten, but about one magnetic run in fifty ended in another state."}, "notes": ["A learned potential took the relaxation's first steps, and DFT finished it. No distortion of lower symmetry was looked for, except any that an order of spins or orbitals brings, so the crystal may be unstable against one.", "The values with spin–orbit coupling rest on a further run, with no atom moved. All the others leave it out.", "The hull is built from a list of measured and predicted phases of these elements, in the same method. Most of those were relaxed by a learned potential and then loosely by DFT, which in a few left the potential's cell as it was.", "In our tests the cohesive energies of 22 transition metals missed by 0.4 eV per atom on average, and a compound carries its elements' errors in proportion.", "The states at the Fermi level are averaged over about 0.1 eV.", "A label such as Pt1 counts that element's sites, in the structure's order.", "The formation energy is relative to fcc Pt and fcc Cu.", "Our list of phases has no other structure of this formula, so none was compared."], "structure": {"cell": {"a": 5.27, "b": 7.522, "c": 8.055}, "sites": [["Pt", "2a", 0, 0, 0], ["Pt", "4i", 0, 0, 0.3358], ["Pt", "4k", 0.25, 0.25, 0.8297], ["Cu", "2b", 0, 0.5, 0], ["Cu", "4j", 0, 0.5, 0.3389], ["Cu", "4k", 0.25, 0.25, 0.1682], ["Cu", "4k", 0.25, 0.25, 0.4982]], "relaxed_in": "r²SCAN", "before_relaxation": {"source": "a calculated one from the Alexandria database", "space_group": "C222", "cell": {"a": 5.337, "b": 7.655, "c": 8.072}, "sites": [["Pt", "2a", 0, 0, 0], ["Pt", "4i", 0, 0, 0.3358], ["Pt", "4k", 0.25, 0.25, 0.8299], ["Cu", "2b", 0, 0.5, 0], ["Cu", "4j", 0, 0.5, 0.3376], ["Cu", "4k", 0.25, 0.25, 0.1678], ["Cu", "4k", 0.25, 0.25, 0.4982]]}}, "values": {"formation_energy_eV_per_atom": -0.152, "energy_above_hull_meV_per_atom": 24, "cohesive_energy_eV_per_atom": 4.79, "band_gap_eV": 0.0, "states_at_fermi_level_per_eV_per_atom": 0.33, "unenhanced_sommerfeld_coefficient_mJ_per_K2_per_mol_of_atoms": 0.79, "density_g_per_cm3": 14.77, "volume_Å3_per_atom": 13.31, "magnetic_order": "none", "formation_energy_with_spin_orbit_eV_per_atom": -0.143, "band_gap_with_spin_orbit_eV": 0.0, "states_at_fermi_level_with_spin_orbit_per_eV_per_atom": 0.36, "dimensions_of_bonding": 3, "is_polar": false, "nearest_neighbours_Å": {"Cu–Cu": 2.6, "Pt–Cu": 2.64}, "neighbours": {"Pt1": "6 Cu (2 at 2.64 and 4 at 2.67 Å) and 6 Pt (4 at 2.67 and 2 at 2.70 Å) [cuboctahedron]", "Pt2 and Pt3": "8 Cu at 2.64 to 2.73 Å and 4 Pt at 2.65 to 2.70 Å [cuboctahedron]", "Cu1": "6 Pt (2 at 2.64 and 4 at 2.67 Å) and 6 Cu (4 at 2.67 and 2 at 2.73 Å) [cuboctahedron]", "Cu2": "8 Cu at 2.60 to 2.73 Å and 4 Pt (2 at 2.64 and 2 at 2.67 Å) [cuboctahedron]", "Cu3": "7 Pt at 2.64 to 2.73 Å and 5 Cu (1 at 2.66, 2 at 2.67 and 2 at 2.68 Å) [cuboctahedron]", "Cu4": "7 Cu (2 at 2.63, 4 at 2.64 and 1 at 2.66 Å) and 5 Pt (2 at 2.64, 2 at 2.66 and 1 at 2.67 Å) [cuboctahedron]"}, "lowest_mixture_of_other_formulas": [{"formula": "PtCu", "space_group": "R-3m", "share_of_atoms": 0.667, "formation_energy_eV_per_atom": -0.184, "structure_is_from": "the Materials Project"}, {"formula": "PtCu3", "space_group": "Pm-3m", "share_of_atoms": 0.333, "formation_energy_eV_per_atom": -0.158, "structure_is_from": "the Materials Project"}], "energy_above_that_mixture_meV_per_atom": 24}, "notes_on_the_results": {"notes": ["The relaxed crystal is itself among the listed phases, one from Alexandria.", "No lower state came from starting with parallel spins."]}, "run_times": {"relaxation_and_ground_state": ["The learned potential PET-MAD, first guess at the structure, which DFT may not use (12 atoms): 12 s on 4 vCPUs (AMD EPYC).", "r²SCAN single point, 4 runs (12 atoms): from 20 s (240 k-points, light settings) to 44 s (240 k-points, spin-polarised, light settings) on 4 vCPUs (AMD EPYC), summing to 2.2 min.", "r²SCAN single point (12 atoms, 576 k-points): 18 s on 16 vCPUs (AMD EPYC).", "r²SCAN relaxation, 2 runs (12 atoms): 23 s (576 k-points, 4 steps) and 24 s (256 k-points, 6 steps) on 16 vCPUs (AMD EPYC).", "r²SCAN single point with band energies (12 atoms, 288 k-points, bands at 244 k-points): 27 s on 16 vCPUs (AMD EPYC).", "r²SCAN single point with density of states (12 atoms, 144 k-points, 1,152-point k-mesh for the density of states): 20 s on 16 vCPUs (AMD EPYC).", "r²SCAN+SOC single point with density of states (12 atoms, 144 k-points, 1,152-point k-mesh for the density of states): 88 s on 16 vCPUs (AMD EPYC).", "Together these used 63 vCPU-minutes."]}}